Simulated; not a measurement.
{"formula": "Cs3Re2NCl10", "space_group": "I4/mmm", "property": "effective masses", "method": {"name": "r²SCAN+rVV10 without spin–orbit coupling or phonons, as the bare bands' conductivity masses, averaged over each edge's carriers at 300 K", "program": "The DFT code and BoltzTraP2 26.3.1"}, "notes": ["A carrier's mass is the harmonic mean over directions.", "The distance to the next band is the least at one k-point, among the states within 0.1 eV of the edge.", "The masses are averaged over magnetic domains.", "Spin–orbit coupling on its heavy atoms can change the masses markedly.", "The moments are held in their order, which a real crystal may have lost at 300 K. Another order, even of nearly the same energy, can halve or double a heavy mass.", "The remaining notes are on the crystal's structure and ground state.", "Without a U, the gap in r²SCAN+rVV10 of a compound with moments on an open d shell can be several times too narrow.", "With spin–orbit coupling a gap in r²SCAN+rVV10 is usually too narrow, so it needn't be nearer the real one than the gap without.", "The magnetic orders were compared without spin–orbit coupling, which is strong on Re, and can change which is lowest.", "r²SCAN+rVV10 can choose the wrong magnetic order, or give one to a crystal that really has none."], "caution": "Some of these results are doubtful; see the notes after them.", "values": {"electron_mass_mₑ": 4.9, "electron_masses_by_direction_mₑ": {"in the ab plane": 9.9, "along c": 2.5}, "electron_density_of_states_mass_mₑ": 4.9, "effective_density_of_conduction_states_at_300_K_per_cm3": 2.7e+20, "distance_to_the_next_conduction_band_of_its_spin_eV": 0.0, "hole_mass_mₑ": 20, "hole_masses_by_direction_mₑ": {"in the ab plane": 33, "along c": 11}, "hole_density_of_states_mass_mₑ": 9.6, "effective_density_of_valence_states_at_300_K_per_cm3": 7.5e+20, "distance_to_the_next_valence_band_of_its_spin_eV": 0.0}, "structure": {"cell": {"a": 7.367, "c": 17.412}, "sites": [["Cs", "2a", 0, 0, 0], ["Cs", "4d", 0, 0.5, 0.25], ["Re", "4e", 0, 0, 0.3969], ["N", "2b", 0, 0, 0.5], ["Cl", "4e", 0, 0, 0.2551], ["Cl", "16m", 0.2258, 0.2258, 0.3893]], "relaxed_in": "r²SCAN+rVV10", "starting_structure": "a calculated one, made by putting other elements into a structure from the Materials Project or the Crystallography Open Database and relaxing it with the learned potential PET-OMat"}, "ground_state": {"method": "r²SCAN+rVV10", "program": "dft", "energy_above_hull_meV_per_atom": 14, "magnetic_order": "antiferromagnetic"}, "notes_on_the_results": {"notes": ["The gap of these bands, 1.21 eV, is well under HSE06's, 2.15, so their edges may be other states than the real ones, or have other shapes.", "The magnetic cell is twice as large as the crystal's primitive cell. That folds the bands, so the next band can be the same one, brought from another wavevector.", "The remaining notes are on the crystal's structure and ground state.", "The ground state's band edges weren't searched for again with spin–orbit coupling, so its gap with that may be too wide."], "on_the_method": {"known_error": "We have no test on magnets or on bands as narrow as its electrons' and holes', whose masses depend strongly on the functional, and whose real carriers often hop as small polarons."}}, "run_times": {"this_property": ["r²SCAN+rVV10 single point with band energies, 5 runs (32 atoms, 64 k-points, spin-polarised): from 53 s (bands at 18 k-points) to 6.7 min (bands at 320 k-points) on 16 vCPUs, summing to 14 min.", "BoltzTraP2, band interpolation and Boltzmann transport (32 atoms, 12 bands, 113 irreducible k-points): 3 s on 4 vCPUs (Intel Xeon).", "Together these used 3.7 vCPU-hours."]}}